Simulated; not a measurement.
{"series": "interstitial O beside site 257 in a stack of amorphous HfO₂ on amorphous InGa₃Zn₂O₈, and in stacks made from the same glass, by the channel's share of In among In and Ga", "what_changes": "the channel's share of In among In and Ga, and with it the glass's own bonds and built-in field, as it rearranged when its cations were replaced. So a change between members is partly an accident of this small cell, and needn't have the sign of the mean over a film", "about": "These values are gathered from the members' own records, and the series may have further members that aren't given here. A pair of members is compared in the methods that have both. The methods disagree on it if two put it in opposite orders, each by more than any stated margin, and it's otherwise too close to tell if one is within that margin. Signs are counted likewise. A percentage is null where the mean size is within the margin. Agreement between methods doesn't show that they're right.", "quantities": [{"quantity": "the formation energy of charge +2, in eV, with atoms exchanged with their elements and the Fermi level at the valence edge that each member names", "methods_and_checks": ["Plane-wave PAW DFT, with waves that fade out about a cutoff of 510 eV and end at 561, the one k-point (¼, ¼, ¼) and 0.01 eV of Gaussian smearing. The meta-GGA r²SCAN and the screened hybrid HSE06 each relaxed all the atoms, at a fixed lattice. Each cell is a periodic stack of 200 to 350 atoms or so, and a charge's images are corrected for in a model of layered dielectrics. Each charge has the lowest form that a search found near that site with the charge kept at the defect. Where a level lies outside the stack's gap, one of its charges is only metastable, and may lie several eV over a form that gives its carrier to the bands. A layer's band edges are calculated apart, in the same functional on a k-mesh, and lined up by the potential at its inner atoms. They are the bulk material's, and lack a thin layer's confinement, though a monolayer's are those of the lone sheet. A crystal's have r²SCAN's shift from spin–orbit coupling, which nothing else has, and a glass's lie in the tails of its bands. Against 10 measured levels of dangling bonds at Si and SiC under SiO₂, HSE06 was 0.58 eV off on average (28% of the gap). That failed our check, as it did no better between like cases than predicting no change. On Si its +1/0 levels were on average 0.31 eV too low (28%), and its 0/−1 levels 0.13 eV too high (12%). On SiC those of a C adatom over a second-layer C, which may not be the measured centre, were 2.01 eV too high (62%). Against 46 measured levels of main-group defects in bulk crystals, placed in the middle of such stacks' channels, HSE06 gave a value for 43, and was 0.13 eV off on average (7% of the gap). That missed our marks, but beat predicting no change between like cases. Against 24 measured levels of transition metals placed likewise, HSE06 was 0.18 eV off on average (13% of the gap). That passed our check. Against 9 measured levels in insulators, which are less surely assigned, HSE06 gave a value for 7, and was 0.54 eV off on average (8% of the insulator's calculated gap), mostly too low. That missed our marks, but beat predicting no change between like cases. Against 36 measured valence offsets at insulators, HSE06 was 0.73 eV off on average (36% of their size), mostly too low. That missed our marks, but beat predicting no change between like cases. HSE06's isotropic hyperfine couplings were a median of 22% from 9 measured ones. That missed our marks, but beat predicting no change between like cases."], "members": [{"member": "25%: interstitial O, 0.0 Å into the amorphous HfO₂ from interface 1, amorphous InGa₃Zn₂O₈ under amorphous HfO₂ (started beside O257), from the valence edge of amorphous InGa₃Zn₂O₈", "note": "In HSE06 these atoms have left their sites in the clean stack, by up to 1.7 Å: in charge 0, Zn51; in charge −1 and −2, Zn51 and O196. The energies and levels of such a charge include that rearrangement. In charge 0 the atoms ended in different forms in HSE06 and r²SCAN, so part of their difference is one of structure. In HSE06's charge 0, −1 and −2 the stack has rebonded well beyond the defect, and an atom over 5 Å away has moved by over 1 Å. Its energy and levels include that rearrangement. A cell of twice the area moves HSE06's energy of charge +2 by -0.16 eV and +1 by -0.33 eV, so the values aren't converged to better than that. In HSE06's charge 0 the atoms that have moved or rebonded reach nearly or right across the cell, so that form may need its own periodic images. ", "HSE06": -1.85}, {"member": "75%: interstitial O, 0.4 Å into the amorphous In₃GaZn₂O₈ from interface 1, amorphous In₃GaZn₂O₈ under amorphous HfO₂ (started beside O257), from the valence edge of amorphous In₃GaZn₂O₈"}]}, {"quantity": "the formation energy of charge −2, in eV, with atoms exchanged with their elements and the Fermi level at the valence edge that each member names", "methods_and_checks": ["Plane-wave PAW DFT, with waves that fade out about a cutoff of 510 eV and end at 561, the one k-point (¼, ¼, ¼) and 0.01 eV of Gaussian smearing. The meta-GGA r²SCAN and the screened hybrid HSE06 each relaxed all the atoms, at a fixed lattice. Each cell is a periodic stack of 200 to 350 atoms or so, and a charge's images are corrected for in a model of layered dielectrics. Each charge has the lowest form that a search found near that site with the charge kept at the defect. Where a level lies outside the stack's gap, one of its charges is only metastable, and may lie several eV over a form that gives its carrier to the bands. A layer's band edges are calculated apart, in the same functional on a k-mesh, and lined up by the potential at its inner atoms. They are the bulk material's, and lack a thin layer's confinement, though a monolayer's are those of the lone sheet. A crystal's have r²SCAN's shift from spin–orbit coupling, which nothing else has, and a glass's lie in the tails of its bands. Against 10 measured levels of dangling bonds at Si and SiC under SiO₂, HSE06 was 0.58 eV off on average (28% of the gap). That failed our check, as it did no better between like cases than predicting no change. On Si its +1/0 levels were on average 0.31 eV too low (28%), and its 0/−1 levels 0.13 eV too high (12%). On SiC those of a C adatom over a second-layer C, which may not be the measured centre, were 2.01 eV too high (62%). Against 46 measured levels of main-group defects in bulk crystals, placed in the middle of such stacks' channels, HSE06 gave a value for 43, and was 0.13 eV off on average (7% of the gap). That missed our marks, but beat predicting no change between like cases. Against 24 measured levels of transition metals placed likewise, HSE06 was 0.18 eV off on average (13% of the gap). That passed our check. Against 9 measured levels in insulators, which are less surely assigned, HSE06 gave a value for 7, and was 0.54 eV off on average (8% of the insulator's calculated gap), mostly too low. That missed our marks, but beat predicting no change between like cases. Against 36 measured valence offsets at insulators, HSE06 was 0.73 eV off on average (36% of their size), mostly too low. That missed our marks, but beat predicting no change between like cases. HSE06's isotropic hyperfine couplings were a median of 22% from 9 measured ones. That missed our marks, but beat predicting no change between like cases."], "members": [{"member": "25%: interstitial O, 0.2 Å into the amorphous HfO₂ from interface 1, amorphous InGa₃Zn₂O₈ under amorphous HfO₂ (started beside O257), from the valence edge of amorphous InGa₃Zn₂O₈", "note": "In HSE06 these atoms have left their sites in the clean stack, by up to 1.7 Å: in charge 0, Zn51; in charge −1 and −2, Zn51 and O196. The energies and levels of such a charge include that rearrangement. In charge 0 the atoms ended in different forms in HSE06 and r²SCAN, so part of their difference is one of structure. In HSE06's charge 0, −1 and −2 the stack has rebonded well beyond the defect, and an atom over 5 Å away has moved by over 1 Å. Its energy and levels include that rearrangement. A cell of twice the area moves HSE06's energy of charge +2 by -0.16 eV and +1 by -0.33 eV, so the values aren't converged to better than that. In HSE06's charge 0 the atoms that have moved or rebonded reach nearly or right across the cell, so that form may need its own periodic images. ", "HSE06": 4.64, "HISS": 5.48, "r²SCAN": 2.73}, {"member": "50%: interstitial O, 1.1 Å into the amorphous InGaZnO₄ from interface 1, amorphous InGaZnO₄ under amorphous HfO₂ (started beside O257), from the valence edge of amorphous InGaZnO₄", "note": "In HSE06's charge −2 the stack has rebonded well beyond the defect, and an atom over 5 Å away has moved by over 1 Å. Its energy and levels include that rearrangement. In HSE06's charge −2 the atoms that have moved or rebonded reach nearly or right across the cell, so that form may need its own periodic images. ", "HSE06": 4.47, "HISS": 5.19, "r²SCAN": 2.58}, {"member": "75%: interstitial O, 0.3 Å into the amorphous In₃GaZn₂O₈ from interface 1, amorphous In₃GaZn₂O₈ under amorphous HfO₂ (started beside O257), from the valence edge of amorphous In₃GaZn₂O₈", "HSE06": 4.01, "HISS": 4.96, "r²SCAN": 1.93}], "agreement": {"margin": 0.05, "all methods": {"on_each_member's_sign": {"agree": 3, "disagree": 0}, "on_each_pair's_order": {"agree": 3, "disagree": 0}}, "HISS against HSE06": {"on_each_member's_sign": {"agree": 3, "disagree": 0}, "on_each_pair's_order": {"agree": 3, "disagree": 0}, "mean_difference": 0.837, "mean_absolute_difference_as_percent_of_the_mean_size": 19.1, "mean_absolute_difference_in_changes_between_members_as_percent_of_their_mean_size": 36.5}, "r²SCAN against HSE06": {"on_each_member's_sign": {"agree": 3, "disagree": 0}, "on_each_pair's_order": {"agree": 3, "disagree": 0}, "mean_absolute_difference_as_percent_of_the_mean_size": 44.8, "mean_absolute_difference_in_changes_between_members_as_percent_of_their_mean_size": 30.2}}}, {"quantity": "the formation energy of charge −1, in eV, with atoms exchanged with their elements and the Fermi level at the valence edge that each member names", "methods_and_checks": ["Plane-wave PAW DFT, with waves that fade out about a cutoff of 510 eV and end at 561, the one k-point (¼, ¼, ¼) and 0.01 eV of Gaussian smearing. The meta-GGA r²SCAN and the screened hybrid HSE06 each relaxed all the atoms, at a fixed lattice. Each cell is a periodic stack of 200 to 350 atoms or so, and a charge's images are corrected for in a model of layered dielectrics. Each charge has the lowest form that a search found near that site with the charge kept at the defect. Where a level lies outside the stack's gap, one of its charges is only metastable, and may lie several eV over a form that gives its carrier to the bands. A layer's band edges are calculated apart, in the same functional on a k-mesh, and lined up by the potential at its inner atoms. They are the bulk material's, and lack a thin layer's confinement, though a monolayer's are those of the lone sheet. A crystal's have r²SCAN's shift from spin–orbit coupling, which nothing else has, and a glass's lie in the tails of its bands. Against 10 measured levels of dangling bonds at Si and SiC under SiO₂, HSE06 was 0.58 eV off on average (28% of the gap). That failed our check, as it did no better between like cases than predicting no change. On Si its +1/0 levels were on average 0.31 eV too low (28%), and its 0/−1 levels 0.13 eV too high (12%). On SiC those of a C adatom over a second-layer C, which may not be the measured centre, were 2.01 eV too high (62%). Against 46 measured levels of main-group defects in bulk crystals, placed in the middle of such stacks' channels, HSE06 gave a value for 43, and was 0.13 eV off on average (7% of the gap). That missed our marks, but beat predicting no change between like cases. Against 24 measured levels of transition metals placed likewise, HSE06 was 0.18 eV off on average (13% of the gap). That passed our check. Against 9 measured levels in insulators, which are less surely assigned, HSE06 gave a value for 7, and was 0.54 eV off on average (8% of the insulator's calculated gap), mostly too low. That missed our marks, but beat predicting no change between like cases. Against 36 measured valence offsets at insulators, HSE06 was 0.73 eV off on average (36% of their size), mostly too low. That missed our marks, but beat predicting no change between like cases. HSE06's isotropic hyperfine couplings were a median of 22% from 9 measured ones. That missed our marks, but beat predicting no change between like cases."], "members": [{"member": "25%: interstitial O, 0.4 Å into the amorphous HfO₂ from interface 1, amorphous InGa₃Zn₂O₈ under amorphous HfO₂ (started beside O257), from the valence edge of amorphous InGa₃Zn₂O₈", "note": "In HSE06 these atoms have left their sites in the clean stack, by up to 1.7 Å: in charge 0, Zn51; in charge −1 and −2, Zn51 and O196. The energies and levels of such a charge include that rearrangement. In charge 0 the atoms ended in different forms in HSE06 and r²SCAN, so part of their difference is one of structure. In HSE06's charge 0, −1 and −2 the stack has rebonded well beyond the defect, and an atom over 5 Å away has moved by over 1 Å. Its energy and levels include that rearrangement. A cell of twice the area moves HSE06's energy of charge +2 by -0.16 eV and +1 by -0.33 eV, so the values aren't converged to better than that. In HSE06's charge 0 the atoms that have moved or rebonded reach nearly or right across the cell, so that form may need its own periodic images. ", "HSE06": 3.1, "HISS": 3.41, "r²SCAN": 1.95}, {"member": "50%: interstitial O, 1.0 Å into the amorphous InGaZnO₄ from interface 1, amorphous InGaZnO₄ under amorphous HfO₂ (started beside O257), from the valence edge of amorphous InGaZnO₄", "note": "In HSE06's charge −2 the stack has rebonded well beyond the defect, and an atom over 5 Å away has moved by over 1 Å. Its energy and levels include that rearrangement. In HSE06's charge −2 the atoms that have moved or rebonded reach nearly or right across the cell, so that form may need its own periodic images. "}, {"member": "75%: interstitial O, 0.4 Å into the amorphous In₃GaZn₂O₈ from interface 1, amorphous In₃GaZn₂O₈ under amorphous HfO₂ (started beside O257), from the valence edge of amorphous In₃GaZn₂O₈", "HSE06": 2.78, "HISS": 3.2, "r²SCAN": 1.49}]}, {"quantity": "the formation energy of charge +1, in eV, with atoms exchanged with their elements and the Fermi level at the valence edge that each member names", "methods_and_checks": ["Plane-wave PAW DFT, with waves that fade out about a cutoff of 510 eV and end at 561, the one k-point (¼, ¼, ¼) and 0.01 eV of Gaussian smearing. The meta-GGA r²SCAN and the screened hybrid HSE06 each relaxed all the atoms, at a fixed lattice. Each cell is a periodic stack of 200 to 350 atoms or so, and a charge's images are corrected for in a model of layered dielectrics. Each charge has the lowest form that a search found near that site with the charge kept at the defect. Where a level lies outside the stack's gap, one of its charges is only metastable, and may lie several eV over a form that gives its carrier to the bands. A layer's band edges are calculated apart, in the same functional on a k-mesh, and lined up by the potential at its inner atoms. They are the bulk material's, and lack a thin layer's confinement, though a monolayer's are those of the lone sheet. A crystal's have r²SCAN's shift from spin–orbit coupling, which nothing else has, and a glass's lie in the tails of its bands. Against 10 measured levels of dangling bonds at Si and SiC under SiO₂, HSE06 was 0.58 eV off on average (28% of the gap). That failed our check, as it did no better between like cases than predicting no change. On Si its +1/0 levels were on average 0.31 eV too low (28%), and its 0/−1 levels 0.13 eV too high (12%). On SiC those of a C adatom over a second-layer C, which may not be the measured centre, were 2.01 eV too high (62%). Against 46 measured levels of main-group defects in bulk crystals, placed in the middle of such stacks' channels, HSE06 gave a value for 43, and was 0.13 eV off on average (7% of the gap). That missed our marks, but beat predicting no change between like cases. Against 24 measured levels of transition metals placed likewise, HSE06 was 0.18 eV off on average (13% of the gap). That passed our check. Against 9 measured levels in insulators, which are less surely assigned, HSE06 gave a value for 7, and was 0.54 eV off on average (8% of the insulator's calculated gap), mostly too low. That missed our marks, but beat predicting no change between like cases. Against 36 measured valence offsets at insulators, HSE06 was 0.73 eV off on average (36% of their size), mostly too low. That missed our marks, but beat predicting no change between like cases. HSE06's isotropic hyperfine couplings were a median of 22% from 9 measured ones. That missed our marks, but beat predicting no change between like cases."], "members": [{"member": "25%: interstitial O, 0.6 Å into the amorphous HfO₂ from interface 1, amorphous InGa₃Zn₂O₈ under amorphous HfO₂ (started beside O257), from the valence edge of amorphous InGa₃Zn₂O₈", "note": "In HSE06 these atoms have left their sites in the clean stack, by up to 1.7 Å: in charge 0, Zn51; in charge −1 and −2, Zn51 and O196. The energies and levels of such a charge include that rearrangement. In charge 0 the atoms ended in different forms in HSE06 and r²SCAN, so part of their difference is one of structure. In HSE06's charge 0, −1 and −2 the stack has rebonded well beyond the defect, and an atom over 5 Å away has moved by over 1 Å. Its energy and levels include that rearrangement. A cell of twice the area moves HSE06's energy of charge +2 by -0.16 eV and +1 by -0.33 eV, so the values aren't converged to better than that. In HSE06's charge 0 the atoms that have moved or rebonded reach nearly or right across the cell, so that form may need its own periodic images. ", "HSE06": -0.61, "HISS": -1.2}, {"member": "75%: interstitial O, 0.6 Å into the amorphous In₃GaZn₂O₈ from interface 1, amorphous In₃GaZn₂O₈ under amorphous HfO₂ (started beside O257), from the valence edge of amorphous In₃GaZn₂O₈", "HISS": 0.07}]}, {"quantity": "the formation energy of charge 0, in eV, with atoms exchanged with their elements", "methods_and_checks": ["Plane-wave PAW DFT, with waves that fade out about a cutoff of 510 eV and end at 561, the one k-point (¼, ¼, ¼) and 0.01 eV of Gaussian smearing. The meta-GGA r²SCAN and the screened hybrid HSE06 each relaxed all the atoms, at a fixed lattice. Each cell is a periodic stack of 200 to 350 atoms or so, and a charge's images are corrected for in a model of layered dielectrics. Each charge has the lowest form that a search found near that site with the charge kept at the defect. Where a level lies outside the stack's gap, one of its charges is only metastable, and may lie several eV over a form that gives its carrier to the bands. A layer's band edges are calculated apart, in the same functional on a k-mesh, and lined up by the potential at its inner atoms. They are the bulk material's, and lack a thin layer's confinement, though a monolayer's are those of the lone sheet. A crystal's have r²SCAN's shift from spin–orbit coupling, which nothing else has, and a glass's lie in the tails of its bands. Against 10 measured levels of dangling bonds at Si and SiC under SiO₂, HSE06 was 0.58 eV off on average (28% of the gap). That failed our check, as it did no better between like cases than predicting no change. On Si its +1/0 levels were on average 0.31 eV too low (28%), and its 0/−1 levels 0.13 eV too high (12%). On SiC those of a C adatom over a second-layer C, which may not be the measured centre, were 2.01 eV too high (62%). Against 46 measured levels of main-group defects in bulk crystals, placed in the middle of such stacks' channels, HSE06 gave a value for 43, and was 0.13 eV off on average (7% of the gap). That missed our marks, but beat predicting no change between like cases. Against 24 measured levels of transition metals placed likewise, HSE06 was 0.18 eV off on average (13% of the gap). That passed our check. Against 9 measured levels in insulators, which are less surely assigned, HSE06 gave a value for 7, and was 0.54 eV off on average (8% of the insulator's calculated gap), mostly too low. That missed our marks, but beat predicting no change between like cases. Against 36 measured valence offsets at insulators, HSE06 was 0.73 eV off on average (36% of their size), mostly too low. That missed our marks, but beat predicting no change between like cases. HSE06's isotropic hyperfine couplings were a median of 22% from 9 measured ones. That missed our marks, but beat predicting no change between like cases."], "members": [{"member": "25%: interstitial O, 0.7 Å into the amorphous HfO₂ from interface 1, amorphous InGa₃Zn₂O₈ under amorphous HfO₂ (started beside O257), from the valence edge of amorphous InGa₃Zn₂O₈", "note": "In HSE06 these atoms have left their sites in the clean stack, by up to 1.7 Å: in charge 0, Zn51; in charge −1 and −2, Zn51 and O196. The energies and levels of such a charge include that rearrangement. In charge 0 the atoms ended in different forms in HSE06 and r²SCAN, so part of their difference is one of structure. In HSE06's charge 0, −1 and −2 the stack has rebonded well beyond the defect, and an atom over 5 Å away has moved by over 1 Å. Its energy and levels include that rearrangement. A cell of twice the area moves HSE06's energy of charge +2 by -0.16 eV and +1 by -0.33 eV, so the values aren't converged to better than that. In HSE06's charge 0 the atoms that have moved or rebonded reach nearly or right across the cell, so that form may need its own periodic images. ", "HSE06": 0.7, "HISS": 0.52, "r²SCAN": 0.72}, {"member": "50%: interstitial O, 1.6 Å into the amorphous InGaZnO₄ from interface 1, amorphous InGaZnO₄ under amorphous HfO₂ (started beside O257), from the valence edge of amorphous InGaZnO₄", "note": "In HSE06's charge −2 the stack has rebonded well beyond the defect, and an atom over 5 Å away has moved by over 1 Å. Its energy and levels include that rearrangement. In HSE06's charge −2 the atoms that have moved or rebonded reach nearly or right across the cell, so that form may need its own periodic images. ", "r²SCAN": 0.59}, {"member": "75%: interstitial O, 1.8 Å into the amorphous In₃GaZn₂O₈ from interface 1, amorphous In₃GaZn₂O₈ under amorphous HfO₂ (started beside O257), from the valence edge of amorphous In₃GaZn₂O₈", "HSE06": 0.76, "HISS": 0.64, "r²SCAN": 0.67}]}, {"quantity": "the level +1/0, in eV over the valence edge that each member names", "methods_and_checks": ["Plane-wave PAW DFT, with waves that fade out about a cutoff of 510 eV and end at 561, the one k-point (¼, ¼, ¼) and 0.01 eV of Gaussian smearing. The meta-GGA r²SCAN and the screened hybrid HSE06 each relaxed all the atoms, at a fixed lattice. Each cell is a periodic stack of 200 to 350 atoms or so, and a charge's images are corrected for in a model of layered dielectrics. Each charge has the lowest form that a search found near that site with the charge kept at the defect. Where a level lies outside the stack's gap, one of its charges is only metastable, and may lie several eV over a form that gives its carrier to the bands. A layer's band edges are calculated apart, in the same functional on a k-mesh, and lined up by the potential at its inner atoms. They are the bulk material's, and lack a thin layer's confinement, though a monolayer's are those of the lone sheet. A crystal's have r²SCAN's shift from spin–orbit coupling, which nothing else has, and a glass's lie in the tails of its bands. Against 10 measured levels of dangling bonds at Si and SiC under SiO₂, HSE06 was 0.58 eV off on average (28% of the gap). That failed our check, as it did no better between like cases than predicting no change. On Si its +1/0 levels were on average 0.31 eV too low (28%), and its 0/−1 levels 0.13 eV too high (12%). On SiC those of a C adatom over a second-layer C, which may not be the measured centre, were 2.01 eV too high (62%). Against 46 measured levels of main-group defects in bulk crystals, placed in the middle of such stacks' channels, HSE06 gave a value for 43, and was 0.13 eV off on average (7% of the gap). That missed our marks, but beat predicting no change between like cases. Against 24 measured levels of transition metals placed likewise, HSE06 was 0.18 eV off on average (13% of the gap). That passed our check. Against 9 measured levels in insulators, which are less surely assigned, HSE06 gave a value for 7, and was 0.54 eV off on average (8% of the insulator's calculated gap), mostly too low. That missed our marks, but beat predicting no change between like cases. Against 36 measured valence offsets at insulators, HSE06 was 0.73 eV off on average (36% of their size), mostly too low. That missed our marks, but beat predicting no change between like cases. HSE06's isotropic hyperfine couplings were a median of 22% from 9 measured ones. That missed our marks, but beat predicting no change between like cases."], "members": [{"member": "25%: interstitial O, in charge +1, 0.6 Å into the amorphous HfO₂ from interface 1, amorphous InGa₃Zn₂O₈ under amorphous HfO₂; in charge 0, 0.7 Å into the amorphous HfO₂ from interface 1, amorphous InGa₃Zn₂O₈ under amorphous HfO₂ (started beside O257), from the valence edge of amorphous InGa₃Zn₂O₈", "note": "In HSE06 these atoms have left their sites in the clean stack, by up to 1.7 Å: in charge 0, Zn51; in charge −1 and −2, Zn51 and O196. The energies and levels of such a charge include that rearrangement. In charge 0 the atoms ended in different forms in HSE06 and r²SCAN, so part of their difference is one of structure. In HSE06's charge 0, −1 and −2 the stack has rebonded well beyond the defect, and an atom over 5 Å away has moved by over 1 Å. Its energy and levels include that rearrangement. A cell of twice the area moves HSE06's energy of charge +2 by -0.16 eV and +1 by -0.33 eV, so the values aren't converged to better than that. In HSE06's charge 0 the atoms that have moved or rebonded reach nearly or right across the cell, so that form may need its own periodic images. ", "HSE06": 1.31, "HISS": 1.72, "TASK": 0.59, "r²SCAN": 0.58}, {"member": "75%: interstitial O, in charge +1, 0.6 Å into the amorphous In₃GaZn₂O₈ from interface 1, amorphous In₃GaZn₂O₈ under amorphous HfO₂; in charge 0, 1.8 Å into the amorphous In₃GaZn₂O₈ from interface 1, amorphous In₃GaZn₂O₈ under amorphous HfO₂ (started beside O257), from the valence edge of amorphous In₃GaZn₂O₈", "HSE06": 0.26, "TASK": -0.55, "r²SCAN": -0.48}]}, {"quantity": "the level +2/+1, in eV over the valence edge that each member names", "methods_and_checks": ["Plane-wave PAW DFT, with waves that fade out about a cutoff of 510 eV and end at 561, the one k-point (¼, ¼, ¼) and 0.01 eV of Gaussian smearing. The meta-GGA r²SCAN and the screened hybrid HSE06 each relaxed all the atoms, at a fixed lattice. Each cell is a periodic stack of 200 to 350 atoms or so, and a charge's images are corrected for in a model of layered dielectrics. Each charge has the lowest form that a search found near that site with the charge kept at the defect. Where a level lies outside the stack's gap, one of its charges is only metastable, and may lie several eV over a form that gives its carrier to the bands. A layer's band edges are calculated apart, in the same functional on a k-mesh, and lined up by the potential at its inner atoms. They are the bulk material's, and lack a thin layer's confinement, though a monolayer's are those of the lone sheet. A crystal's have r²SCAN's shift from spin–orbit coupling, which nothing else has, and a glass's lie in the tails of its bands. Against 10 measured levels of dangling bonds at Si and SiC under SiO₂, HSE06 was 0.58 eV off on average (28% of the gap). That failed our check, as it did no better between like cases than predicting no change. On Si its +1/0 levels were on average 0.31 eV too low (28%), and its 0/−1 levels 0.13 eV too high (12%). On SiC those of a C adatom over a second-layer C, which may not be the measured centre, were 2.01 eV too high (62%). Against 46 measured levels of main-group defects in bulk crystals, placed in the middle of such stacks' channels, HSE06 gave a value for 43, and was 0.13 eV off on average (7% of the gap). That missed our marks, but beat predicting no change between like cases. Against 24 measured levels of transition metals placed likewise, HSE06 was 0.18 eV off on average (13% of the gap). That passed our check. Against 9 measured levels in insulators, which are less surely assigned, HSE06 gave a value for 7, and was 0.54 eV off on average (8% of the insulator's calculated gap), mostly too low. That missed our marks, but beat predicting no change between like cases. Against 36 measured valence offsets at insulators, HSE06 was 0.73 eV off on average (36% of their size), mostly too low. That missed our marks, but beat predicting no change between like cases. HSE06's isotropic hyperfine couplings were a median of 22% from 9 measured ones. That missed our marks, but beat predicting no change between like cases."], "members": [{"member": "25%: interstitial O, in charge +2, 0.0 Å into the amorphous HfO₂ from interface 1, amorphous InGa₃Zn₂O₈ under amorphous HfO₂; in charge +1, 0.6 Å into the amorphous HfO₂ from interface 1, amorphous InGa₃Zn₂O₈ under amorphous HfO₂ (started beside O257), from the valence edge of amorphous InGa₃Zn₂O₈", "note": "In HSE06 these atoms have left their sites in the clean stack, by up to 1.7 Å: in charge 0, Zn51; in charge −1 and −2, Zn51 and O196. The energies and levels of such a charge include that rearrangement. In charge 0 the atoms ended in different forms in HSE06 and r²SCAN, so part of their difference is one of structure. In HSE06's charge 0, −1 and −2 the stack has rebonded well beyond the defect, and an atom over 5 Å away has moved by over 1 Å. Its energy and levels include that rearrangement. A cell of twice the area moves HSE06's energy of charge +2 by -0.16 eV and +1 by -0.33 eV, so the values aren't converged to better than that. In HSE06's charge 0 the atoms that have moved or rebonded reach nearly or right across the cell, so that form may need its own periodic images. ", "HSE06": 1.24, "HISS": 1.65, "TASK": 0.14, "r²SCAN": 0.29}, {"member": "75%: interstitial O, in charge +2, 0.4 Å into the amorphous In₃GaZn₂O₈ from interface 1, amorphous In₃GaZn₂O₈ under amorphous HfO₂; in charge +1, 0.6 Å into the amorphous In₃GaZn₂O₈ from interface 1, amorphous In₃GaZn₂O₈ under amorphous HfO₂ (started beside O257), from the valence edge of amorphous In₃GaZn₂O₈"}]}, {"quantity": "the level 0/−1, in eV over the valence edge that each member names", "methods_and_checks": ["Plane-wave PAW DFT, with waves that fade out about a cutoff of 510 eV and end at 561, the one k-point (¼, ¼, ¼) and 0.01 eV of Gaussian smearing. The meta-GGA r²SCAN and the screened hybrid HSE06 each relaxed all the atoms, at a fixed lattice. Each cell is a periodic stack of 200 to 350 atoms or so, and a charge's images are corrected for in a model of layered dielectrics. Each charge has the lowest form that a search found near that site with the charge kept at the defect. Where a level lies outside the stack's gap, one of its charges is only metastable, and may lie several eV over a form that gives its carrier to the bands. A layer's band edges are calculated apart, in the same functional on a k-mesh, and lined up by the potential at its inner atoms. They are the bulk material's, and lack a thin layer's confinement, though a monolayer's are those of the lone sheet. A crystal's have r²SCAN's shift from spin–orbit coupling, which nothing else has, and a glass's lie in the tails of its bands. Against 10 measured levels of dangling bonds at Si and SiC under SiO₂, HSE06 was 0.58 eV off on average (28% of the gap). That failed our check, as it did no better between like cases than predicting no change. On Si its +1/0 levels were on average 0.31 eV too low (28%), and its 0/−1 levels 0.13 eV too high (12%). On SiC those of a C adatom over a second-layer C, which may not be the measured centre, were 2.01 eV too high (62%). Against 46 measured levels of main-group defects in bulk crystals, placed in the middle of such stacks' channels, HSE06 gave a value for 43, and was 0.13 eV off on average (7% of the gap). That missed our marks, but beat predicting no change between like cases. Against 24 measured levels of transition metals placed likewise, HSE06 was 0.18 eV off on average (13% of the gap). That passed our check. Against 9 measured levels in insulators, which are less surely assigned, HSE06 gave a value for 7, and was 0.54 eV off on average (8% of the insulator's calculated gap), mostly too low. That missed our marks, but beat predicting no change between like cases. Against 36 measured valence offsets at insulators, HSE06 was 0.73 eV off on average (36% of their size), mostly too low. That missed our marks, but beat predicting no change between like cases. HSE06's isotropic hyperfine couplings were a median of 22% from 9 measured ones. That missed our marks, but beat predicting no change between like cases."], "members": [{"member": "25%: interstitial O, in charge 0, 0.7 Å into the amorphous HfO₂ from interface 1, amorphous InGa₃Zn₂O₈ under amorphous HfO₂; in charge −1, 0.4 Å into the amorphous HfO₂ from interface 1, amorphous InGa₃Zn₂O₈ under amorphous HfO₂ (started beside O257), from the valence edge of amorphous InGa₃Zn₂O₈", "note": "In HSE06 these two charges are never the lowest together. In HSE06 these atoms have left their sites in the clean stack, by up to 1.7 Å: in charge 0, Zn51; in charge −1 and −2, Zn51 and O196. The energies and levels of such a charge include that rearrangement. In charge 0 the atoms ended in different forms in HSE06 and r²SCAN, so part of their difference is one of structure. In HSE06's charge 0, −1 and −2 the stack has rebonded well beyond the defect, and an atom over 5 Å away has moved by over 1 Å. Its energy and levels include that rearrangement. A cell of twice the area moves HSE06's energy of charge +2 by -0.16 eV and +1 by -0.33 eV, so the values aren't converged to better than that. In HSE06's charge 0 the atoms that have moved or rebonded reach nearly or right across the cell, so that form may need its own periodic images. ", "HISS": 2.9, "TASK": 1.25, "r²SCAN": 1.22}, {"member": "50%: interstitial O, in charge 0, 1.6 Å into the amorphous InGaZnO₄ from interface 1, amorphous InGaZnO₄ under amorphous HfO₂; in charge −1, 1.0 Å into the amorphous InGaZnO₄ from interface 1, amorphous InGaZnO₄ under amorphous HfO₂ (started beside O257), from the valence edge of amorphous InGaZnO₄", "note": "In HSE06 these two charges are never the lowest together. In HSE06's charge −2 the stack has rebonded well beyond the defect, and an atom over 5 Å away has moved by over 1 Å. Its energy and levels include that rearrangement. In HSE06's charge −2 the atoms that have moved or rebonded reach nearly or right across the cell, so that form may need its own periodic images. "}, {"member": "75%: interstitial O, in charge 0, 1.8 Å into the amorphous In₃GaZn₂O₈ from interface 1, amorphous In₃GaZn₂O₈ under amorphous HfO₂; in charge −1, 0.4 Å into the amorphous In₃GaZn₂O₈ from interface 1, amorphous In₃GaZn₂O₈ under amorphous HfO₂ (started beside O257), from the valence edge of amorphous In₃GaZn₂O₈", "note": "In HSE06 these two charges are never the lowest together.", "HSE06": 2.02, "HISS": 2.56, "TASK": 0.55, "r²SCAN": 0.81}]}, {"quantity": "the level 0/−2, in eV over the valence edge that each member names", "methods_and_checks": ["Plane-wave PAW DFT, with waves that fade out about a cutoff of 510 eV and end at 561, the one k-point (¼, ¼, ¼) and 0.01 eV of Gaussian smearing. The meta-GGA r²SCAN and the screened hybrid HSE06 each relaxed all the atoms, at a fixed lattice. Each cell is a periodic stack of 200 to 350 atoms or so, and a charge's images are corrected for in a model of layered dielectrics. Each charge has the lowest form that a search found near that site with the charge kept at the defect. Where a level lies outside the stack's gap, one of its charges is only metastable, and may lie several eV over a form that gives its carrier to the bands. A layer's band edges are calculated apart, in the same functional on a k-mesh, and lined up by the potential at its inner atoms. They are the bulk material's, and lack a thin layer's confinement, though a monolayer's are those of the lone sheet. A crystal's have r²SCAN's shift from spin–orbit coupling, which nothing else has, and a glass's lie in the tails of its bands. Against 10 measured levels of dangling bonds at Si and SiC under SiO₂, HSE06 was 0.58 eV off on average (28% of the gap). That failed our check, as it did no better between like cases than predicting no change. On Si its +1/0 levels were on average 0.31 eV too low (28%), and its 0/−1 levels 0.13 eV too high (12%). On SiC those of a C adatom over a second-layer C, which may not be the measured centre, were 2.01 eV too high (62%). Against 46 measured levels of main-group defects in bulk crystals, placed in the middle of such stacks' channels, HSE06 gave a value for 43, and was 0.13 eV off on average (7% of the gap). That missed our marks, but beat predicting no change between like cases. Against 24 measured levels of transition metals placed likewise, HSE06 was 0.18 eV off on average (13% of the gap). That passed our check. Against 9 measured levels in insulators, which are less surely assigned, HSE06 gave a value for 7, and was 0.54 eV off on average (8% of the insulator's calculated gap), mostly too low. That missed our marks, but beat predicting no change between like cases. Against 36 measured valence offsets at insulators, HSE06 was 0.73 eV off on average (36% of their size), mostly too low. That missed our marks, but beat predicting no change between like cases. HSE06's isotropic hyperfine couplings were a median of 22% from 9 measured ones. That missed our marks, but beat predicting no change between like cases."], "members": [{"member": "25%: interstitial O, in charge 0, 0.7 Å into the amorphous HfO₂ from interface 1, amorphous InGa₃Zn₂O₈ under amorphous HfO₂; in charge −2, 0.2 Å into the amorphous HfO₂ from interface 1, amorphous InGa₃Zn₂O₈ under amorphous HfO₂ (started beside O257), from the valence edge of amorphous InGa₃Zn₂O₈", "note": "In HSE06 these atoms have left their sites in the clean stack, by up to 1.7 Å: in charge 0, Zn51; in charge −1 and −2, Zn51 and O196. The energies and levels of such a charge include that rearrangement. In charge 0 the atoms ended in different forms in HSE06 and r²SCAN, so part of their difference is one of structure. In HSE06's charge 0, −1 and −2 the stack has rebonded well beyond the defect, and an atom over 5 Å away has moved by over 1 Å. Its energy and levels include that rearrangement. A cell of twice the area moves HSE06's energy of charge +2 by -0.16 eV and +1 by -0.33 eV, so the values aren't converged to better than that. In HSE06's charge 0 the atoms that have moved or rebonded reach nearly or right across the cell, so that form may need its own periodic images. ", "HSE06": 1.97, "HISS": 2.48, "TASK": 0.96, "r²SCAN": 1.0}, {"member": "50%: interstitial O, in charge 0, 1.6 Å into the amorphous InGaZnO₄ from interface 1, amorphous InGaZnO₄ under amorphous HfO₂; in charge −2, 1.1 Å into the amorphous InGaZnO₄ from interface 1, amorphous InGaZnO₄ under amorphous HfO₂ (started beside O257), from the valence edge of amorphous InGaZnO₄", "note": "In HSE06's charge −2 the stack has rebonded well beyond the defect, and an atom over 5 Å away has moved by over 1 Å. Its energy and levels include that rearrangement. In HSE06's charge −2 the atoms that have moved or rebonded reach nearly or right across the cell, so that form may need its own periodic images. ", "HSE06": 1.85, "HISS": 2.26, "r²SCAN": 1.0}, {"member": "75%: interstitial O, in charge 0, 1.8 Å into the amorphous In₃GaZn₂O₈ from interface 1, amorphous In₃GaZn₂O₈ under amorphous HfO₂; in charge −2, 0.3 Å into the amorphous In₃GaZn₂O₈ from interface 1, amorphous In₃GaZn₂O₈ under amorphous HfO₂ (started beside O257), from the valence edge of amorphous In₃GaZn₂O₈", "HSE06": 1.63, "HISS": 2.16, "TASK": 0.45, "r²SCAN": 0.63}]}, {"quantity": "the level −1/−2, in eV over the valence edge that each member names", "methods_and_checks": ["Plane-wave PAW DFT, with waves that fade out about a cutoff of 510 eV and end at 561, the one k-point (¼, ¼, ¼) and 0.01 eV of Gaussian smearing. The meta-GGA r²SCAN and the screened hybrid HSE06 each relaxed all the atoms, at a fixed lattice. Each cell is a periodic stack of 200 to 350 atoms or so, and a charge's images are corrected for in a model of layered dielectrics. Each charge has the lowest form that a search found near that site with the charge kept at the defect. Where a level lies outside the stack's gap, one of its charges is only metastable, and may lie several eV over a form that gives its carrier to the bands. A layer's band edges are calculated apart, in the same functional on a k-mesh, and lined up by the potential at its inner atoms. They are the bulk material's, and lack a thin layer's confinement, though a monolayer's are those of the lone sheet. A crystal's have r²SCAN's shift from spin–orbit coupling, which nothing else has, and a glass's lie in the tails of its bands. Against 10 measured levels of dangling bonds at Si and SiC under SiO₂, HSE06 was 0.58 eV off on average (28% of the gap). That failed our check, as it did no better between like cases than predicting no change. On Si its +1/0 levels were on average 0.31 eV too low (28%), and its 0/−1 levels 0.13 eV too high (12%). On SiC those of a C adatom over a second-layer C, which may not be the measured centre, were 2.01 eV too high (62%). Against 46 measured levels of main-group defects in bulk crystals, placed in the middle of such stacks' channels, HSE06 gave a value for 43, and was 0.13 eV off on average (7% of the gap). That missed our marks, but beat predicting no change between like cases. Against 24 measured levels of transition metals placed likewise, HSE06 was 0.18 eV off on average (13% of the gap). That passed our check. Against 9 measured levels in insulators, which are less surely assigned, HSE06 gave a value for 7, and was 0.54 eV off on average (8% of the insulator's calculated gap), mostly too low. That missed our marks, but beat predicting no change between like cases. Against 36 measured valence offsets at insulators, HSE06 was 0.73 eV off on average (36% of their size), mostly too low. That missed our marks, but beat predicting no change between like cases. HSE06's isotropic hyperfine couplings were a median of 22% from 9 measured ones. That missed our marks, but beat predicting no change between like cases."], "members": [{"member": "25%: interstitial O, in charge −1, 0.4 Å into the amorphous HfO₂ from interface 1, amorphous InGa₃Zn₂O₈ under amorphous HfO₂; in charge −2, 0.2 Å into the amorphous HfO₂ from interface 1, amorphous InGa₃Zn₂O₈ under amorphous HfO₂ (started beside O257), from the valence edge of amorphous InGa₃Zn₂O₈", "note": "In HSE06 these two charges are never the lowest together. In HSE06 these atoms have left their sites in the clean stack, by up to 1.7 Å: in charge 0, Zn51; in charge −1 and −2, Zn51 and O196. The energies and levels of such a charge include that rearrangement. In charge 0 the atoms ended in different forms in HSE06 and r²SCAN, so part of their difference is one of structure. In HSE06's charge 0, −1 and −2 the stack has rebonded well beyond the defect, and an atom over 5 Å away has moved by over 1 Å. Its energy and levels include that rearrangement. A cell of twice the area moves HSE06's energy of charge +2 by -0.16 eV and +1 by -0.33 eV, so the values aren't converged to better than that. In HSE06's charge 0 the atoms that have moved or rebonded reach nearly or right across the cell, so that form may need its own periodic images. ", "HSE06": 1.54, "HISS": 2.06, "TASK": 0.68, "r²SCAN": 0.78}, {"member": "50%: interstitial O, in charge −1, 1.0 Å into the amorphous InGaZnO₄ from interface 1, amorphous InGaZnO₄ under amorphous HfO₂; in charge −2, 1.1 Å into the amorphous InGaZnO₄ from interface 1, amorphous InGaZnO₄ under amorphous HfO₂ (started beside O257), from the valence edge of amorphous InGaZnO₄", "note": "In HSE06 these two charges are never the lowest together. In HSE06's charge −2 the stack has rebonded well beyond the defect, and an atom over 5 Å away has moved by over 1 Å. Its energy and levels include that rearrangement. In HSE06's charge −2 the atoms that have moved or rebonded reach nearly or right across the cell, so that form may need its own periodic images. ", "TASK": 0.79, "r²SCAN": 0.62}, {"member": "75%: interstitial O, in charge −1, 0.4 Å into the amorphous In₃GaZn₂O₈ from interface 1, amorphous In₃GaZn₂O₈ under amorphous HfO₂; in charge −2, 0.3 Å into the amorphous In₃GaZn₂O₈ from interface 1, amorphous In₃GaZn₂O₈ under amorphous HfO₂ (started beside O257), from the valence edge of amorphous In₃GaZn₂O₈", "note": "In HSE06 these two charges are never the lowest together.", "HSE06": 1.23, "HISS": 1.77, "TASK": 0.36, "r²SCAN": 0.44}]}]}